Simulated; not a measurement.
{"property": "adsorption energy", "adsorbate": "SiH2Cl2", "adsorbate_name": "dichlorosilane", "adsorbate_formula": "H2Cl2Si", "surface": "bare W(110)", "series": ["Adsorption of the chlorosilanes on bare W(110), changing the number of Cl", "Adsorption of the disubstituted silanes, SiH2X2, on bare W(110), changing the group X", "Adsorption of SiH2Cl2 on the close-packed faces of bare metals, changing the metal", "Adsorption of SiH2Cl2 on the metals, nitrides and oxides that meet in selective deposition, changing the surface"], "definition": "The energy of the slab with one adsorbate, less those of the relaxed clean slab and the free adsorbate, so that a negative one means binding. It has no zero-point, thermal or spin–orbit term.", "method": "Plane-wave PAW DFT, with a dipole correction and Gaussian smearing of 0.2 eV, extrapolated to none. r²SCAN+rVV10 relaxed the slabs at a cutoff of 570 eV with a Γ-centred 3×3 mesh. rev-vdW-DF2 and vdW-DF2 each relaxed the lowest structure and its references again, with no search of its own (so a looser form may be lower in it) and with the slab scaled to its own lattice, at 510 eV (570 for vdW-DF2). The free adsorbate is in a box, at Γ with 0.01 eV of smearing. The DFT code's cutoffs are the middle of a smooth edge, and its single points have its search for lower electronic states. The slab's runs have no spin.", "slab": "The slab was cut from the bulk crystal, with 4 atomic layers. The lowest 2 are held at the bulk's places. Its cell has 64 W, and one adsorbate on one side, which is 0.88 per nm².", "search": "The learned potential PET-MAD with D3 and another learned potential proposed poses from 208 starts and 48 further moves. DFT took a few steps in 11 trials, and went on to relax 2. The search was for the whole molecule, and didn't look for its reactions, whose products may lie much lower. Starts were put in contact, so a barrier may lie between the gas and a structure here.", "known_errors": "Against 16 measured energies of NH₃ and small organic molecules on Cu, Ag, Au and Pt, r²SCAN+rVV10 failed our check. It missed them by 0.22 eV on average (31% of their mean), always binding too strongly, and changes between like cases by 0.22 eV (42%). The other methods' errors in the energies were 11% in rev-vdW-DF2, 34% in vdW-DF2 and 55% in RPBE (4 cases). None of those adsorbates had Cl or Si. Against the RPA on its own structures, on Cu, Ru, Mo and TiN, r²SCAN+rVV10 bound molecules more strongly by 0.42 eV on average (44%, in 38 cases), and atoms and radicals by 0.45 eV (12%, in 17). rev-vdW-DF2 did so by 21% and 13%. In 70 random cases, two searches that were at least as thorough as this one differed by over 0.05 eV in five (by up to 1.2 eV, or about 50%), and in a sixth only one of them found a minimum with the molecule whole. So a lower structure is missed in a few per cent or more. In 25 cases, 1.3 to 2 times the area moved the energy by 0.02 eV on average (1%), and 0.19 at most. On ten metallic faces two more held layers moved CO's and O's energies by 0.06 eV on average (2%), and by 0.13 at most.", "adsorption_energy_eV": {"r²SCAN+rVV10": -3.13, "rev-vdW-DF2": -2.74, "vdW-DF2": -1.51}, "agreement": "The 3 functionals agree on the sign. They span 1.62 eV, or 52% of r²SCAN+rVV10's value.", "lower_product_from_another_start": {"about": "So in r²SCAN+rVV10 the whole adsorbate is at best metastable. The barrier to this wasn't calculated and may be high, and other products may lie lower.", "binding": "It is split into SiH2 (bonded to the surface's W) and 2 × Cl (bonded to the surface's W). Within the adsorbate 2 Si–Cl bonds opened.", "energy_from_the_same_zero_eV": {"r²SCAN+rVV10": -4.76, "rev-vdW-DF2": -4.23, "vdW-DF2": -2.79}}, "log10_of_the_desorption_rate_per_s": {"about": "Only an estimate, which takes the binding energy for the barrier. Its prefactor of 1e16 per second is assumed, and could be off by two or three powers of ten. Each 0.1 eV of error in the energy is about another, and r²SCAN+rVV10 mostly binds too strongly, so the true rate is probably higher, and may lie outside the range. A reaction may come first.", "150 °C": {"r²SCAN+rVV10": -21, "range_over_the_functionals": [-21, -2]}, "300 °C": {"r²SCAN+rVV10": -12, "range_over_the_functionals": [-12, 3]}}, "in_r²SCAN+rVV10": {"geometry": {"about": "A bond here is a distance within 0.4 Å of the sum of two covalent radii, or 0.3 Å with H.", "binding": "Its Si is bonded to 4 W of the surface; 2 of its H are each bonded to 1 W of the surface; 1 of its Cl is bonded to 1 W of the surface.", "bonds_to_the_surface": {"adsorbate Si (which had bonds to 2 Cl and 2 H) to surface W": {"ang": [2.5, 2.5, 2.88, 3.06], "bond_index_ICOBI": [0.43, 0.43, 0.16, 0.17]}, "adsorbate H (which had bonds to 1 Si) to surface W": {"ang": [1.81, 1.82], "bond_index_ICOBI": [0.33, 0.33]}, "adsorbate Cl (which had bonds to 1 Si) to surface W": {"ang": [2.61], "bond_index_ICOBI": [0.32]}}, "height_of_its_lowest_Si_over_the_outermost_W_ang": 1.95, "its_most_changed_bonds_free_and_adsorbed_ang": {"Si–H": [[1.473, 1.723], [1.473, 1.722]], "Si–Cl": [[2.04, 2.238], [2.04, 2.06]]}, "largest_move_in_the_slab_but_for_H_ang": {"W": 0.1}, "shortest_distance_to_its_periodic_images_ang": 8.34}, "parts_of_the_energy_eV": {"straining_the_slab": 0.16, "straining_the_adsorbate": 2.58, "joining_the_two_in_those_shapes": -5.87}, "rVV10's_term_within_the_whole_eV": -0.46, "bader_charges_e": {"net_on_the_adsorbate's_atoms": -0.87, "at_its_closest_bonds_before_and_after": {"adsorbate H (which had bonds to 1 Si)": [-0.68, -0.55], "adsorbate Cl (which had bonds to 1 Si)": [-0.78, -0.71], "adsorbate Si (which had bonds to 2 Cl and 2 H)": [2.91, 1.72], "surface W": [-0.06, 0.16]}}, "dipole_of_the_free_adsorbate_debye": 1.12, "work_function_clean_and_covered_eV": [4.99, 5.05], "d_band_centre_of_the_clean_site_from_the_fermi_level_eV": {"W": 0.0}, "vibrations": {"about": "Harmonic and unscaled. The slab is fixed but for atoms bonded to the adsorbate (unless 6.5 or more times as heavy as their partner), so some modes are partly the slab's. The zero-point change is with all of it fixed. The adsorbed list has only modes with over 12% of their kinetic energy on the adsorbate. Modes against the surface are rough, and those under 100 cm⁻¹ aren't listed.", "free_per_cm": [2277, 2264, 956, 874, 713, 596, 584, 522, 186], "adsorbed_per_cm": [1650, 1645, 1075, 1027, 559, 503, 487, 325, 272, 244, 174, 159, 140, 122, 116, 103], "change_of_zero_point_energy_on_adsorption_eV": -0.04}, "structure": {"about": "In Å, from the slab's nearest atom, with z along the outward normal.", "cell_ang": [[10.951, 0.0, 0.0], [-3.65, 10.325, 0.0], [0.0, 0.0, 28.0]], "adsorbate": ["Si 1.03 1.24 1.91", "H 0.11 -0.21 1.80", "H 2.09 2.59 1.80", "Cl 2.76 0.02 2.64", "Cl 0.19 1.84 3.69"], "nearest_atoms_of_the_slab": ["W 0.00 0.00 0.00", "W 1.86 2.62 0.00", "W 2.81 -0.02 0.03", "W -0.91 2.61 -0.02", "W 4.61 2.60 -0.06", "W 0.94 -2.59 -0.06", "W -2.73 0.03 -0.04", "W 0.92 5.19 -0.04", "W 3.67 5.18 -0.06", "W -1.80 -2.57 -0.06", "W 3.68 -2.58 -0.05", "W 5.52 0.02 -0.05"]}}, "as_the_other_functionals_relaxed_it": {"rev-vdW-DF2": {"lattice_longer_by_percent": 0.3, "bond_from_its_Si_to_W_ang": 2.51}, "vdW-DF2": {"lattice_longer_by_percent": 2.7, "binding": "Its Si is bonded to 3 W of the surface; 2 of its H are each bonded to 1 W of the surface; 1 of its Cl is bonded to 1 W of the surface.", "bond_from_its_Si_to_W_ang": 2.57}}, "orbital_levels_from_the_vacuum_eV": {"about": "An empty level within 1.2 eV of the vacuum is left out.", "r²SCAN+rVV10": {"free_adsorbate": {"highest_filled": -8.08}}}, "runs_below": "They are those on the slab with its adsorbate, and any that ran out of memory. The references' had like inputs, and are left out with their warnings. The first steps were stopped after six on purpose, which the DFT code can call a failure.", "run_times": ["relaxations with a learned potential, and not DFT (69 atoms): 27 s on one shared H100.", "search for poses with the learned potential PET-MAD-S 1.6.0 and D3 (69 atoms): 974 s on 16 vCPUs (AMD EPYC).", "r²SCAN+rVV10 first steps from several poses in the DFT code, 4 runs (69 atoms): 398 to 1,701 s each on 8 vCPUs (AMD EPYC, Intel Xeon).", "r²SCAN+rVV10 relaxation (69 atoms): 669 s on 8 vCPUs (AMD EPYC).", "r²SCAN+rVV10 forces at displaced structures, for vibrations, in the DFT code (69 atoms): 5,871 s on 8 vCPUs (AMD EPYC).", "run in the DFT code that needed more memory, 2 runs: 329 to 743 s each on 8 vCPUs (AMD EPYC).", "r²SCAN+rVV10 single point (69 atoms): 521 s on 16 vCPUs (AMD EPYC).", "r²SCAN+rVV10 single point (69 atoms): 480 s on 8 vCPUs (AMD EPYC).", "rev-vdW-DF2 relaxation, 2 runs (69 atoms): 309 to 373 s each on 8 vCPUs (Intel Xeon).", "rev-vdW-DF2 single point, 2 runs (69 atoms): 144 to 171 s each on 8 vCPUs (AMD EPYC).", "vdW-DF2 relaxation, 2 runs (69 atoms): 427 to 598 s each on 8 vCPUs (Intel Xeon).", "vdW-DF2 single point, 2 runs (69 atoms): 84 to 95 s each on 16 vCPUs (AMD EPYC)."]}